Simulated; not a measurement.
{"formula": "HfCoSn", "space_group": "P-62m", "property": "magnetic ordering temperature, exchange couplings and magnons", "method": {"name": "r²SCAN linear response, with a classical Monte Carlo", "program": "The DFT code and UppASD 6.0.2"}, "notes": ["The spins are turned slightly, with all the electrons free to relax, and the energy is mapped on E = −Σ J e·e over pairs of unit vectors, so a positive J favours parallel spins.", "The Curie–Weiss temperature is much rougher than an ordering temperature, and can have the wrong sign where couplings compete.", "A coupling's neighbours are the number of such pairs that an atom of its first site has, on average.", "An element's sites are numbered as they come in the structure.", "The values leave out spin–orbit coupling.", "The remaining notes are on the crystal's structure and ground state.", "r²SCAN puts the magnetic metals Cr, Fe and Co too low in energy beside many of their compounds, so one that has been made can seem unstable, most of all where that element is among its competing phases.", "r²SCAN can give a metal moments that are too large, or that the real one lacks, and can choose the wrong order."], "caution": "Some of these results are doubtful; see the notes after them.", "values": {"neel_temperature_K": 323, "mean_field_temperature_K": 487, "curie_weiss_temperature_K": -183, "model_keeps_the_order": true, "magnon_bandwidth_meV": 483, "fastest_magnon_speed_km_per_s": 84, "mean_spins_with_what_they_induce_μB": {"Co2": 0.84}, "chief_couplings": [{"pair": "Co2–Co2", "distance_Å": 3.54, "neighbours": 2, "spins": "parallel", "J_meV": 31.0}, {"pair": "Co2–Co2", "distance_Å": 4.1, "neighbours": 3, "spins": "opposed", "J_meV": -14.9}, {"pair": "Co2–Co2", "distance_Å": 5.42, "neighbours": 6, "spins": "opposed", "J_meV": -6.4}, {"pair": "Co2–Co2", "distance_Å": 7.09, "neighbours": 2, "spins": "parallel", "J_meV": -8.0}, {"pair": "Co2–Co2", "distance_Å": 7.11, "neighbours": 6, "spins": "parallel", "J_meV": -0.8}, {"pair": "Co2–Co2", "distance_Å": 7.94, "neighbours": 12, "spins": "parallel", "J_meV": -0.31}]}, "structure": {"cell": {"a": 7.11, "c": 3.543}, "sites": [["Hf", "3f", 0.3942, 0, 0], ["Co", "1a", 0, 0, 0], ["Co", "2d", "1/3", "2/3", 0.5], ["Sn", "3g", 0.7349, 0, 0.5]], "relaxed_in": "r²SCAN", "starting_structure": "a calculated one from the Alexandria database"}, "ground_state": {"method": "r²SCAN", "program": "dft", "energy_above_hull_meV_per_atom": 13, "magnetic_order": "antiferromagnetic"}, "notes_on_the_results": {"notes": ["In this calculation it is a metal.", "All of one atom's couplings add up to: Co2 +126 meV. In such a sum each counts as positive where it favours this order. The model fades them out between 12 and 24 Å, and each sum is of the faded ones, though the chief couplings are given whole. In the model, parallel spins lie 87 meV per spin above this order, with the structure held.", "In the model this order is stable against every small turn, so no spiral, canting or other order lies lower.", "Moments this small change their size as they turn, which the model leaves out, so the temperatures may be wrong by a factor of two or more.", "The magnons are from linear spin-wave theory without anisotropy. The higher magnons would be broadened by the electrons' spin flips. The model holds these small moments at a fixed size, so its magnons may be far off.", "The response is on a k-mesh of 686 points, with a smearing of 0.1 eV.", "A metal's distant couplings converge slowly. In our test on 142 metals of up to 16 atoms, by the force theorem, a k-mesh 1.5 times as fine, with the couplings faded out by 36 Å, changed the mean-field temperature by a median 1%. It changed those stiffnesses and magnon speeds that we would give as values by a median 3%, and one in ten by over 14%, and it reversed the order's stability against small turns in 9 of the metals."]}, "run_times": {"this_property": ["r²SCAN single point (9 atoms, 128 k-points, spin-polarised, light settings): 19 s on 4 vCPUs (Intel Xeon).", "r²SCAN single point with exchange couplings (9 atoms, 686 k-points, spin-polarised): 3.9 min on 16 vCPUs (Intel Xeon).", "UppASD, classical Heisenberg Monte Carlo temperature scan with the model's ground state and spin waves (2 spins and 756 couplings per cell, supercells of some thousands of spins): 6.3 min on 2 vCPUs (AMD EPYC).", "Together these used 76 vCPU-minutes."]}}